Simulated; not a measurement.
{"formula": "MnPd5S", "space_group": "P4/mmm", "property": "surface energy and work function", "of": {"face": "(1 0 0)", "terminations": ["MnPd2, with Pd3S at 1.97 Å beneath it as cut", "Pd3S, with MnPd2 at 1.97 Å beneath it as cut"]}, "method": {"name": "r²SCAN on a slab", "program": "dft", "known_error": "In our r²SCAN tests on four faces of Fe and Ni, work functions were 0.25 to 1.0 eV too low, and Fe's mean surface energy matched measurement; other magnets' are untested."}, "notes": ["The slab was started in the crystal's magnetic order, and no other was tried at the face.", "The surface stress is rough: in our test on one face of a metal, it went from 0.8 to 1.9 N/m with the mesh and the thickness.", "The moments are sizes, for each element's outermost atoms, however deep those lie. Each is within a sphere whose radius is about 0.4 of its atom's shortest bond, so a change in that bond at the face changes the value by that alone.", "The cut breaks 22.2 Pd–Pd (2.78 Å), 14.8 Mn–Pd (2.78 Å) and 7.4 Pd–S (2.45 Å) bonds per nm², for the two new faces together.", "The slab's two sides differ, so its energy and stress are their means, and any pair of numbers is in the order of the terminations.", "The slab is bare and stoichiometric. A learned potential (PET-OMat) chose its cut and starting positions, from which r²SCAN relaxed it, with its middle held. A reconstruction may have been missed, and no other thickness was tried.", "The remaining notes are on the crystal's structure and ground state.", "r²SCAN can give a metal moments that are too large, or that the real one lacks, and can choose the wrong order."], "values": {"mean_surface_energy_J_per_m2": 1.4, "work_function_eV": [4.49, 4.84], "mean_tensile_surface_stress_averaged_over_directions_N_per_m": 1.4, "outer_atoms_move_out_from_slab_middle_A": [{"Mn": -0.14, "Pd": -0.02}, {"Pd": -0.07, "S": -0.01}], "moment_within_spheres_of_topmost_atoms_μB": [{"Mn": 4.32}, {"Mn": 4.24}], "their_moment_within_spheres_in_the_crystal_μB": [{"Mn": 4.31}, {"Mn": 4.31}]}, "structure": {"cell": {"a": 3.936, "c": 6.856}, "sites": [["Mn", "1a", 0, 0, 0], ["Pd", "1c", 0.5, 0.5, 0], ["Pd", "4i", 0, 0.5, 0.2867], ["S", "1d", 0.5, 0.5, 0.5]], "relaxed_in": "r²SCAN", "starting_structure": "a calculated one, made by putting other elements into a structure from the Materials Project or the Crystallography Open Database and relaxing it with the learned potential PET-OMat", "slab": {"atoms": 42, "thickness_A": 11.8, "surface_cell": {"a": 3.94, "b": 13.71, "gamma": 90.0}}}, "ground_state": {"method": "r²SCAN", "program": "dft", "energy_above_hull_meV_per_atom": 0, "magnetic_order": "antiferromagnetic"}, "notes_on_the_results": {"notes": ["Another cut of this face gives 1.44 J/m²."]}, "run_times": {"this_property": ["The learned potential PET-OMat, first guess at the structure, which DFT may not use (14 atoms): 9 s on 4 vCPUs (AMD EPYC).", "The learned potential PET-OMat, screening and relaxations of candidate slabs, 3 runs (at most 96 atoms): from 58 s (1 face) to 3.4 min (11 faces) on 16 vCPUs, summing to 5.7 min.", "r²SCAN relaxation in a fixed cell (28 atoms, 49 k-points, spin-polarised, cell with vacuum, 4 steps): 4.8 min on 4 vCPUs (Intel Xeon Platinum 8259CL).", "r²SCAN relaxation in a fixed cell, 4 runs (42 atoms, 30 k-points, spin-polarised, cell with vacuum): from 2.6 min to 4.5 min (both of those: 5 steps) on 16 vCPUs (Intel Xeon), summing to 15 min.", "r²SCAN single point, 2 runs (28 atoms, spin-polarised): 83 s (500 k-points) and 6.1 min (100 k-points, cell with vacuum) on 4 vCPUs.", "r²SCAN single point, 6 runs (spin-polarised): from 42 s (14 atoms, 952 k-points) to 6.3 min (42 atoms, 56 k-points, cell with vacuum) on 16 vCPUs (Intel Xeon), summing to 20 min.", "Together these used 12 vCPU-hours.", "These runs were for 5 cuts of its faces together."]}}